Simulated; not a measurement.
{"formula": "Sc3Mg2Cu2", "space_group": "Cmmm", "property": "orbital make-up of the electronic states", "method": {"name": "r²SCAN, with Löwdin's projections of the states", "program": "our DFT code", "known_error": "In our tests on 61 crystals, our DFT code and VASP agreed within 0.05 eV on a centre and 1 point on a share nine times in ten, but another choice of orbitals often changes a share by 10 to 60% of itself, and typically moves a centre by 0.1 eV, or by 0.3 for an early metal's d and 0.7 for a metal's p."}, "notes": ["Our DFT code projects the states on free atoms' orbitals, made orthogonal by Löwdin's method, and our own script averages over energy, so counts and shares are approximate.", "A shell's centre is the mean energy of the middle 80% of its filled states, over all its element's atoms, and its marks are the means around their 10% and 90% points. Its count includes its share of the bonds, so a formally empty shell has one too.", "Energies are from the Fermi level, and states are counted down to −12 eV, or −17 for Sc 3d. A shell may have gaps between its marks, so its centre is a mean and needn't be a level. Weight in a distant band can pull a mark far out, and the centre too.", "Densities of states are of both spins, and are converged to about 5%, except beside narrow peaks and in dips. Those at the Fermi level are averaged over about 0.1 eV, so beside a steep edge they take in its tail.", "The rest of the states lies in shells that aren't named, such as most elements' outer s, or in no orbital, as between the atoms. Most metals' empty p shells aren't projected on, so their neighbours' counts and shares take in part of that weight.", "The d shell of Sc is wide enough to take in part of the neighbours' states, so its weight in the filled states and at the Fermi level can be too high."], "caution": "The crystal's structure or ground state is in some doubt; see the notes after the results.", "structure": {"cell": {"a": 4.22, "b": 20.111, "c": 3.293}, "sites": [["Sc", "2a", 0, 0, 0], ["Sc", "4i", 0, 0.1759, 0], ["Mg", "4j", 0, 0.4167, 0.5], ["Cu", "4j", 0, 0.2829, 0.5]], "relaxed_in": "r²SCAN", "starting_structure": "a calculated one from the Alexandria database"}, "values": {"filled_shells": {"Sc 3d": {"electrons_per_atom": 2.0, "centre_eV": -1.35, "lower_mark_eV": -3.9, "upper_mark_eV": -0.2}, "Cu 3d": {"electrons_per_atom": 9.7, "centre_eV": -3.5, "lower_mark_eV": -4.2, "upper_mark_eV": -2.8}}, "states_at_the_fermi_level_per_eV_per_atom": 0.89, "mean_states_per_eV_per_atom_in_ranges_from_the_fermi_level": {"−1.5 to 0 eV": 0.64, "−0.3 to 0 eV": 0.76, "0 to 0.3 eV": 0.93, "0 to 1.5 eV": 0.87}, "shares_at_the_fermi_level_percent": {"Sc 3d": 66, "Cu 3d": 3, "the rest": 31}, "states_at_the_fermi_level_per_eV_per_atom_of_its_element": {"Sc 3d": 1.38, "Cu 3d": 0.081}}, "ground_state": {"method": "r²SCAN", "program": "our DFT code", "energy_above_hull_meV_per_atom": 38, "magnetic_order": "ferromagnetic", "kind_of_order_is_decided_in_this_method": false}, "notes_on_the_results": {"notes": ["Within 1.5 eV of the Fermi level the density of states, per eV and atom and averaged over about 0.1 eV, is highest (1.31) at +0.80 eV. It stays above half of that from −0.78 to +1.23 eV. Within 1.5 eV of the Fermi level it is lowest (0.41) at −1.35 eV.", "The remaining notes are on the crystal's structure and ground state.", "The magnetic order is undecided, since the lowest states are too close to rank with confidence. DFT often gives a metal weak moments that the real one lacks, so this one's may not be real."]}, "run_times": {"this_property": ["Our DFT code, r²SCAN single point with density of states, 2 runs (7 atoms, 5,120-point k-mesh for the density of states, spin-polarised): 86 s (891 k-points) and 2.1 min (2,704 k-points) on 16 vCPUs (AMD EPYC)."]}}